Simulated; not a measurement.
{"formula": "Ti2NiPd", "space_group": "Pm", "property": "Bader charges", "method": {"name": "r²SCAN, with Bader's analysis of the density", "program": "our DFT code", "known_error": "In our tests on over 100 crystals, our DFT code's and VASP's mean charges of an element differed by 0.01 e in the median, and by about 0.3 e at most, in perchlorates, where our DFT code's match a calculation with all the electrons."}, "notes": ["A Bader charge is not an oxidation state: in a salt it's usually smaller, and in an alloy it also counts how the atoms share the space.", "Our own script averages the atoms' charges, and gives any maximum of the density on a bond between two like atoms of a non-metal or metalloid to those atoms.", "Electrons between the atoms, as in an electride, count as an atom's unless the density has a maximum there."], "caution": "The crystal's structure or ground state is in some doubt; see the notes after the results.", "values": {"mean_charges_e": {"Ti": 1.29, "Ni": -1.14, "Pd": -1.45}, "mean_basin_volumes_Å3": {"Ti": 10.6, "Ni": 16.9, "Pd": 19.9}}, "structure": {"cell": {"a": 2.773, "b": 4.378, "c": 4.798, "beta": 96.01}, "sites": [["Ti", "1a", 0, 0, 0], ["Ti", "1b", 0.1598, 0.5, 0.6018], ["Ni", "1a", 0.6036, 0, 0.4871], ["Pd", "1b", 0.5588, 0.5, 0.1324]], "relaxed_in": "r²SCAN", "starting_structure": "a calculated one from the Open Quantum Materials Database"}, "ground_state": {"method": "r²SCAN", "program": "our DFT code", "energy_above_hull_meV_per_atom": 62, "magnetic_order": "antiferromagnetic", "kind_of_order_is_decided_in_this_method": false}, "notes_on_the_results": {"notes": ["The remaining notes are on the crystal's structure and ground state.", "The magnetic order is undecided, since the lowest states are too close to rank with confidence. DFT often gives a metal weak moments that the real one lacks, so this one's may not be real."]}, "run_times": {"this_property": ["Our DFT code, r²SCAN single point with Bader charges (8 atoms, 1,800 k-points, spin-polarised): 3.2 min on 16 vCPUs (Intel Xeon)."]}}